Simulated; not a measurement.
{"formula": "KTl3V2Cl9", "space_group": "C2/m", "property": "relaxed structure and formation energy", "method": {"name": "r²SCAN+U+rVV10 (U = 1 eV on V)", "program": "our DFT code", "known_error": "On oxides and halides with a U in our tests, it missed measured formation enthalpies by 0.03 eV per atom and volumes by 2% on average. Its competing phases and elements may have used any of our builds. Put on one zero, their energies agreed within 0.13 meV per atom in nine of ten, but about one magnetic run in fifty ended in another state."}, "notes": ["A learned potential took the relaxation's first steps, and DFT finished it. No distortion of lower symmetry was looked for, except any that an order of spins or orbitals brings, so the crystal may be unstable against one.", "The values with spin–orbit coupling rest on a further run, with no atom moved and the spins started along c. All the others leave it out. In our tests on six compounds, our DFT code and VASP differed by 0.01 eV per atom on average in the coupling's effect on the formation energy.", "The hull is built from a list of measured and predicted phases of these elements, in the same method. Most of those were relaxed by a learned potential and then loosely by DFT, which in a few left the potential's cell as it was.", "The energies of the metals with a U, and of O₂, F₂ and Cl₂, each have a shift that is fitted to measured formation enthalpies.", "A label such as Tl1 counts that element's sites, in the structure's order.", "The formation energy is relative to bcc K, hcp Tl, V's fitted energy and Cl₂'s fitted energy.", "Our list of phases has no other structure of this formula, so none was compared.", "Its gap is called direct or indirect in the zone of the magnetic cell, which is twice as large as the crystal's primitive cell and folds its bands.", "In our tests on five chlorides and bromides, the gap in r²SCAN with a U was up to 1.5 eV too narrow.", "r²SCAN+U+rVV10 can choose the wrong magnetic order, or give one to a crystal that really has none.", "With a U, an order of the d orbitals can distort a crystal far more than it really does."], "caution": "Some of these results are doubtful; see the notes after them.", "structure": {"cell": {"a": 12.034, "b": 7.023, "c": 9.85, "beta": 90.72}, "sites": [["K", "2a", 0, 0, 0], ["Tl", "2c", 0, 0, 0.5], ["Tl", "4i", 0.324, 0, 0.7676], ["V", "4i", 0.335, 0, 0.3486], ["Cl", "2d", 0, 0.5, 0.5], ["Cl", "4f", 0.25, 0.25, 0.5], ["Cl", "4i", 0.1686, 0, 0.2224], ["Cl", "8j", 0.0875, 0.2544, 0.7834]], "relaxed_in": "r²SCAN+U+rVV10 (U = 1 eV on V)", "before_relaxation": {"source": "a calculated one from the Alexandria database", "space_group": "P-3m1", "cell": {"a": 7.102, "c": 10.016}, "sites": [["K", "1a", 0, 0, 0], ["Tl", "1b", 0, 0, 0.5], ["Tl", "2d", "1/3", "2/3", 0.2389], ["V", "2d", "1/3", "2/3", 0.6507], ["Cl", "3f", 0.5, 0, 0.5], ["Cl", "6i", 0.1729, 0.8271, 0.779]]}}, "values": {"formation_energy_eV_per_atom": -1.455, "energy_above_hull_meV_per_atom": 60, "band_gap_eV": 0.16, "gap_is_direct": false, "least_direct_gap_eV": 0.19, "density_g_per_cm3": 4.28, "volume_Å3_per_atom": 27.75, "magnetic_order": "antiferromagnetic", "kind_of_order_is_decided_in_this_method": true, "net_moment_μB_per_formula_unit": 0.0, "formation_energy_with_spin_orbit_eV_per_atom": -1.417, "band_gap_with_spin_orbit_eV": 0.16, "dimensions_of_bonding": 3, "is_polar": false, "nearest_neighbours_Å": {"V–Cl": 2.34, "K–Cl": 2.97, "Tl–Cl": 3.28}, "neighbours": {"K": "6 Cl (2 at 2.97 and 4 at 2.98 Å)", "Tl1": "12 Cl at 3.43 to 3.51 Å [TlCl₁₂ cuboctahedron]", "Tl2": "9 Cl at 3.28 to 3.61 Å", "V": "6 Cl at 2.34 to 2.53 Å [VCl₆ octahedron, angles 88 to 94°]", "Cl1 and Cl2": "2 V at 2.47 to 2.53 Å (180° apart) and 4 Tl at 3.28 to 3.51 Å", "Cl3 and Cl4": "1 V at 2.34 to 2.36 Å, 1 K at 2.97 to 2.98 Å and 3 Tl at 3.37 to 3.61 Å"}, "lowest_mixture_of_other_formulas": [{"formula": "TlVCl3", "space_group": "P6_3/mmc", "share_of_atoms": 0.333, "formation_energy_eV_per_atom": -1.456, "structure_is_from": "the Materials Project"}, {"formula": "Tl3V2Cl9", "space_group": "P6_3/mmc", "share_of_atoms": 0.311, "formation_energy_eV_per_atom": -1.391, "structure_is_by_analogy": true}, {"formula": "K3VCl6", "space_group": "P2_1/c", "share_of_atoms": 0.222, "formation_energy_eV_per_atom": -1.991, "structure_is_by_analogy": true}, {"formula": "TlCl", "space_group": "Pm-3m", "share_of_atoms": 0.133, "formation_energy_eV_per_atom": -1.158, "structure_is_from": "the Materials Project"}], "energy_above_that_mixture_meV_per_atom": 60}, "notes_on_the_results": {"notes": ["The crystal's relaxation began in space group P-3m1 with 15 atoms in the primitive cell, and didn't keep that symmetry.", "Through its 12 Cl, Tl1 shares faces with 6 Tl and 6 V, and corners with 6 Tl. Through its 9 Cl, Tl2 shares faces with 3 Tl and 4 V, and corners with 9 Tl. Through its 6 Cl, V shares faces with 7 Tl, and corners with 3 V (V–Cl–V 180°). That count leaves out K.", "Occupations of the d shells' natural orbitals, out of 1 for each spin, with U = 1 eV on V: V, majority 0.99 × 2, 0.58, 0.22, 0.21 and minority 0.18, 0.17, 0.06, 0.05 × 2.", "The electrons with a U may settle in several states, and this is the lowest that a search found in this cell. The orbitals with a U have less symmetry than the starting structure, and the atoms were free to follow.", "Spin–orbit coupling changes the gap by at most a third, and on average narrows the direct gaps by under a third of the least one, so the bands are taken not to be inverted by it. Its band edges weren't searched for again with spin–orbit coupling, so its gap with that may be too wide."]}, "run_times": {"relaxation_and_ground_state": ["The learned potential PET-OMat, first guess at the structure, which DFT may not use (15 atoms): 14 s on 4 vCPUs (Intel Xeon).", "Our DFT code, r²SCAN+U+rVV10 single point, 4 runs (15 atoms, spin-polarised): from 24 s to 49 s (both of those: 24 k-points) on 4 vCPUs (Intel Xeon), summing to 2.3 min.", "Our DFT code, r²SCAN+U+rVV10 single point, 17 runs (light settings): from 6 s (15 atoms, 72 k-points) to 2.4 min (60 atoms, 32 k-points, spin-polarised) on 16 vCPUs (Intel Xeon), summing to 11 min.", "Our DFT code, r²SCAN+U+rVV10 search for the lowest filling of the orbitals, 2 runs (15 atoms, 9 k-points, spin-polarised, light settings): 5.2 to 13 min each on 4 vCPUs (Intel Xeon).", "Our DFT code, r²SCAN+U+rVV10 search for the lowest filling of the orbitals (30 atoms, 6 k-points, spin-polarised, light settings): 19 s on 16 vCPUs (Intel Xeon).", "Our DFT code, r²SCAN+U+rVV10 relaxation, 8 runs (spin-polarised): from 35 s (15 atoms, 84 k-points, 3 steps) to 7.4 min (30 atoms, 48 k-points, 10 steps) on 16 vCPUs, summing to 18 min.", "Our DFT code, r²SCAN+U+rVV10 single point with band energies, 3 runs (30 atoms, spin-polarised): from 29 s (16 k-points, bands at 13 k-points) to 2.5 min (128 k-points, bands at 41 k-points) on 16 vCPUs, summing to 4.1 min.", "Our DFT code, r²SCAN+U+rVV10+SOC single point with band energies (30 atoms, 16 k-points, bands at 13 k-points): 2.0 min on 16 vCPUs (Intel Xeon).", "Together these used 11 vCPU-hours."]}}